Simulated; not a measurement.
{"series": "Ions by the loss of X from CHBrX2, in the gas", "what_changes": "the ligand X", "about": "These values are gathered from the members' own records, and the series may have further members that aren't given here. A pair of members is compared in the methods that have both. The methods disagree on it if two put it in opposite orders, each by more than any stated margin, and it's otherwise too close to tell if one is within that margin. Signs are counted likewise. A percentage is null where the mean size is within the margin. Agreement between methods doesn't show that they're right.", "quantities": [{"quantity": "the threshold at 0 K of dissociative attachment, with the electron on what is lost, in eV", "methods_and_checks": ["A threshold is the least energy that an electron has to bring for the parts at rest, with no barrier or resonance calculated, and a negative one means that the step gives out energy. Single points in PySCF, in a triple-zeta basis with diffuse functions (quadruple zeta for CCSD(T)), on ωB97X-D3(BJ) structures, with a shared spin–orbit shift and, unless the value is vertical, zero-point energy. A member may never have been made. Each ion has the lowest form that any start reached. Other isomers weren't searched for, and may lie lower. Thresholds of attachment aren't checked against measurements."], "members": [{"member": "e⁻ + CHF2Br → CHFBr + F⁻ (X = F)", "ωB97M-V": 1.73, "PBE0-D3(BJ)": 1.68, "r²SCAN-D4": 1.61, "B2GP-PLYP-D3(BJ)": 1.58, "CCSD(T)": 1.67}, {"member": "e⁻ + CHCl2Br → CHClBr + Cl⁻ (X = Cl)", "ωB97M-V": -0.4, "PBE0-D3(BJ)": -0.43, "r²SCAN-D4": -0.57, "B2GP-PLYP-D3(BJ)": -0.43, "CCSD(T)": -0.38}, {"member": "e⁻ + CHBrI2 → CHBrI + I⁻ (X = I)", "ωB97M-V": -1.07, "PBE0-D3(BJ)": -1.11, "r²SCAN-D4": -1.28, "B2GP-PLYP-D3(BJ)": -0.98, "CCSD(T)": -1.05}], "agreement": {"margin": 0.05, "all methods": {"on_each_member's_sign": {"agree": 3, "disagree": 0}, "on_each_pair's_order": {"agree": 3, "disagree": 0}}, "PBE0-D3(BJ) against ωB97M-V": {"on_each_member's_sign": {"agree": 3, "disagree": 0}, "on_each_pair's_order": {"agree": 3, "disagree": 0}, "mean_difference": -0.04, "mean_absolute_difference_as_percent_of_the_mean_size": 3.8, "mean_absolute_difference_in_changes_between_members_as_percent_of_their_mean_size": 0.7}, "r²SCAN-D4 against ωB97M-V": {"on_each_member's_sign": {"agree": 3, "disagree": 0}, "on_each_pair's_order": {"agree": 3, "disagree": 0}, "mean_difference": -0.167, "mean_absolute_difference_as_percent_of_the_mean_size": 15.6, "mean_absolute_difference_in_changes_between_members_as_percent_of_their_mean_size": 3.2}, "B2GP-PLYP-D3(BJ) against ωB97M-V": {"on_each_member's_sign": {"agree": 3, "disagree": 0}, "on_each_pair's_order": {"agree": 3, "disagree": 0}, "mean_difference": -0.03, "mean_absolute_difference_as_percent_of_the_mean_size": 8.4, "mean_absolute_difference_in_changes_between_members_as_percent_of_their_mean_size": 8.6}, "CCSD(T) against ωB97M-V": {"on_each_member's_sign": {"agree": 3, "disagree": 0}, "on_each_pair's_order": {"agree": 3, "disagree": 0}, "mean_difference": -0.00667, "mean_absolute_difference_as_percent_of_the_mean_size": 3.1, "mean_absolute_difference_in_changes_between_members_as_percent_of_their_mean_size": 2.9}}}, {"quantity": "the threshold at 0 K of dissociative ionisation, in eV", "methods_and_checks": ["A threshold is the least energy that an electron has to bring for the parts at rest, with no barrier or resonance calculated, and a negative one means that the step gives out energy. Single points in PySCF, in a triple-zeta basis with diffuse functions (quadruple zeta for CCSD(T)), on ωB97X-D3(BJ) structures, with a shared spin–orbit shift and, unless the value is vertical, zero-point energy. A member may never have been made. Each ion has the lowest form that any start reached. Other isomers weren't searched for, and may lie lower. The check that follows covers only the members that are marked as within it. On 16 measured thresholds of dissociative ionisation (of halomethanes, three hydrides and three carbonyls), ωB97M-V is off by a mean of 0.25 eV (2.1%), which passes the limit of 3% that was set beforehand, as do its trends."], "members": [{"member": "e⁻ + CHF2Br → CHFBr⁺ + F + 2 e⁻ (X = F)", "note": "It's within the check.", "ωB97M-V": 13.3, "PBE0-D3(BJ)": 13.28, "r²SCAN-D4": 13.3, "B2GP-PLYP-D3(BJ)": 13.22, "CCSD(T)": 13.32}, {"member": "e⁻ + CHCl2Br → CHClBr⁺ + Cl + 2 e⁻ (X = Cl)", "note": "It's within the check.", "ωB97M-V": 11.31, "PBE0-D3(BJ)": 11.31, "r²SCAN-D4": 11.22, "B2GP-PLYP-D3(BJ)": 11.21, "CCSD(T)": 11.31}, {"member": "e⁻ + CHBrI2 → CHBrI⁺ + I + 2 e⁻ (X = I)", "note": "It's within the check.", "ωB97M-V": 9.78, "PBE0-D3(BJ)": 9.82, "r²SCAN-D4": 9.67, "B2GP-PLYP-D3(BJ)": 9.77, "CCSD(T)": 9.78}], "agreement": {"margin": 0.05, "all methods": {"on_each_member's_sign": {"agree": 3, "disagree": 0}, "on_each_pair's_order": {"agree": 3, "disagree": 0}}, "PBE0-D3(BJ) against ωB97M-V": {"on_each_member's_sign": {"agree": 3, "disagree": 0}, "on_each_pair's_order": {"agree": 3, "disagree": 0}, "mean_difference": 0.00667, "mean_absolute_difference_as_percent_of_the_mean_size": 0.2, "mean_absolute_difference_in_changes_between_members_as_percent_of_their_mean_size": 1.7}, "r²SCAN-D4 against ωB97M-V": {"on_each_member's_sign": {"agree": 3, "disagree": 0}, "on_each_pair's_order": {"agree": 3, "disagree": 0}, "mean_difference": -0.0667, "mean_absolute_difference_as_percent_of_the_mean_size": 0.6, "mean_absolute_difference_in_changes_between_members_as_percent_of_their_mean_size": 3.1}, "B2GP-PLYP-D3(BJ) against ωB97M-V": {"on_each_member's_sign": {"agree": 3, "disagree": 0}, "on_each_pair's_order": {"agree": 3, "disagree": 0}, "mean_difference": -0.0633, "mean_absolute_difference_as_percent_of_the_mean_size": 0.6, "mean_absolute_difference_in_changes_between_members_as_percent_of_their_mean_size": 2.6}, "CCSD(T) against ωB97M-V": {"on_each_member's_sign": {"agree": 3, "disagree": 0}, "on_each_pair's_order": {"agree": 3, "disagree": 0}, "mean_difference": 0.00667, "mean_absolute_difference_as_percent_of_the_mean_size": 0.1, "mean_absolute_difference_in_changes_between_members_as_percent_of_their_mean_size": 0.6}}}, {"quantity": "the threshold at 0 K of dissociative attachment, with the electron on what remains, in eV", "methods_and_checks": ["A threshold is the least energy that an electron has to bring for the parts at rest, with no barrier or resonance calculated, and a negative one means that the step gives out energy. Single points in PySCF, in a triple-zeta basis with diffuse functions (quadruple zeta for CCSD(T)), on ωB97X-D3(BJ) structures, with a shared spin–orbit shift and, unless the value is vertical, zero-point energy. A member may never have been made. Each ion has the lowest form that any start reached. Other isomers weren't searched for, and may lie lower. Thresholds of attachment aren't checked against measurements."], "members": [{"member": "e⁻ + CHF2Br → CHFBr⁻ + F (X = F)", "ωB97M-V": 3.67, "PBE0-D3(BJ)": 3.73, "r²SCAN-D4": 3.71, "B2GP-PLYP-D3(BJ)": 3.65, "CCSD(T)": 3.63}, {"member": "e⁻ + CHCl2Br → CHClBr⁻ + Cl (X = Cl)", "ωB97M-V": 1.65, "PBE0-D3(BJ)": 1.73, "r²SCAN-D4": 1.62, "B2GP-PLYP-D3(BJ)": 1.63, "CCSD(T)": 1.57}, {"member": "e⁻ + CHBrI2 → CHBrI⁻ + I (X = I)", "ωB97M-V": 0.06, "PBE0-D3(BJ)": 0.2, "r²SCAN-D4": 0.04, "B2GP-PLYP-D3(BJ)": 0.2, "CCSD(T)": 0.05}], "agreement": {"margin": 0.05, "all methods": {"on_each_member's_sign": {"agree": 2, "disagree": 0, "too_close_to_tell": 1}, "on_each_pair's_order": {"agree": 3, "disagree": 0}}, "PBE0-D3(BJ) against ωB97M-V": {"on_each_member's_sign": {"agree": 3, "disagree": 0}, "on_each_pair's_order": {"agree": 3, "disagree": 0}, "mean_difference": 0.0933, "mean_absolute_difference_as_percent_of_the_mean_size": 5.2, "mean_absolute_difference_in_changes_between_members_as_percent_of_their_mean_size": 2.2}, "r²SCAN-D4 against ωB97M-V": {"on_each_member's_sign": {"agree": 2, "disagree": 0, "too_close_to_tell": 1}, "on_each_pair's_order": {"agree": 3, "disagree": 0}, "mean_difference": -0.00333, "mean_absolute_difference_as_percent_of_the_mean_size": 1.7, "mean_absolute_difference_in_changes_between_members_as_percent_of_their_mean_size": 1.9}, "B2GP-PLYP-D3(BJ) against ωB97M-V": {"on_each_member's_sign": {"agree": 3, "disagree": 0}, "on_each_pair's_order": {"agree": 3, "disagree": 0}, "mean_difference": 0.0333, "mean_absolute_difference_as_percent_of_the_mean_size": 3.3, "mean_absolute_difference_in_changes_between_members_as_percent_of_their_mean_size": 4.4}, "CCSD(T) against ωB97M-V": {"on_each_member's_sign": {"agree": 2, "disagree": 0, "too_close_to_tell": 1}, "on_each_pair's_order": {"agree": 3, "disagree": 0}, "mean_difference": -0.0433, "mean_absolute_difference_as_percent_of_the_mean_size": 2.4, "mean_absolute_difference_in_changes_between_members_as_percent_of_their_mean_size": 1.9}}}]}